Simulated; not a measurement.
{"title": "Self-diffusion of Nb in NbB₂, by Nb vacancies", "series": ["Guests in NbB₂, on the Nb site"], "method": "Plane-wave PAW DFT in our DFT code, in a neutral periodic cell of the ideal crystal, of fixed size, at 0 K, with no zero-point energy or spin–orbit coupling. The learned potential PET-OMat-S 1.0 proposed starting structures, and gives none of the values. r²SCAN relaxed them with quicker settings: a 2×2×2 k-mesh, a smearing of 0.2 eV, coarser grids, larger cores for a host's late metals, and plane waves that fade out around 390 eV. r²SCAN's energies are single points at those structures, on a 6×6×5 mesh (interpolated from a coarser one) with that cutoff at 390 eV and a search for lower electronic and magnetic states, and are extrapolated from a smearing of 0.1 eV to none. PBEsol, RPBE and optB86b-vdW gave single points on the coarse mesh, with spin only where r²SCAN has moments and with those structures stretched to each one's own lattice, and take r²SCAN's correction for the mesh.", "search": "The potential found 11 forms and tried 54 paths between them. r²SCAN then made 12 relaxations, screened the saddles that could matter by single points, and made 4 climbing-image elastic bands, from bent starts. No saddle's vibrations were calculated. The search allows one vacancy, within 5.6 Å of the guest, and at most one host atom on a wrong site, so it leaves out clusters of vacancies. This is diffusion through the perfect lattice, while in a real film grain boundaries are often much faster.", "definitions": "The guest is one marked atom of the host's. The migration barrier is the highest saddle of the lowest path found on which the guest can travel without end, over the defect's lowest form. The activation energy also has the cost of making the vacancy. A removed host atom joins its own pure element (body-centred cubic Nb; α-rhombohedral B), so energies for different sites aren't for one equilibrium. A relaxation volume is by how much the defect would swell the crystal at a fixed shape (which the bulk modulus also assumes), and directions are on the conventional cell's three axes.", "known_errors": "Against measurements, the main method's activation energies with equilibrium vacancies, taken at a pure element's chemical potential or midway between the two and not at these records' narrower limits, were 51% off on average (2.25 eV, and at worst 101% too high, for Mo in MoSi₂) for 10 cases in TiC, ZrC, NbC, NiAl, MoSi₂, TiSi₂, CoSi₂ and TiN, and 9 were too high. That misses our mark for the values. The other functionals erred alike. The cell's size and the search's limits explain a part. The rest, which wasn't tested, is probably that real samples are off stoichiometry, and diffuse by clusters of defects or along boundaries. So diffusion in a real film may be many decades faster. The barrier wasn't checked apart from the other terms. In tests, a final mesh 1.6 times as dense moved 9 barriers by 0.01 eV on average (0.4% of their size, and 0.03 eV at most), and 21 vacancies' formation energies by 0.03 eV on average (1.4% of their size, and 0.13 eV at most). Cells of twice the size moved 14 barriers by 0.09 eV on average (3.0% of their size, and 0.39 eV at most), and 12 vacancies' formation energies by 0.07 eV on average (2.3% of their size, and 0.29 eV at most). VASP in our DFT code's place moved 7 barriers by 0.01 eV on average (0.3% of their size, and 0.02 eV at most), and 4 vacancies' formation energies by 0.01 eV on average (0.3% of their size, and 0.02 eV at most). The search can miss a lower path or form. Of 53 routes that a test searched again, twice as hard and with other potentials, 4 ended with a saddle or a resting form over 0.1 eV lower, and 2 with one that much higher, by up to 23% of the barrier. ", "host": {"name": "NbB₂", "structure": "AlB₂ type", "space_group": "P6/mmm (191)", "r²SCAN lattice constants, Å": [3.102, 3.102, 3.324], "r²SCAN bulk modulus, GPa": 297, "supercell": "192 sites, at least 12.41 Å from their images", "formation energy, eV per atom": {"r²SCAN": -0.75, "PBEsol": -0.79, "RPBE": -0.71, "optB86b-vdW": -0.74}, "r²SCAN mean Bader charges, e": {"Nb": 1.42, "B": -0.71}}, "values": {"migration barrier, eV": {"r²SCAN": 5.96, "PBEsol": 6.27, "RPBE": 5.84, "optB86b-vdW": 5.95}, "vacancy's formation energy, eV": {"against pure Nb": {"r²SCAN": 1.35, "PBEsol": 1.87, "RPBE": 1.36, "optB86b-vdW": 1.57}}, "directions": "That barrier is for travel within the (0 0 1) plane or any equivalent. A vacancy that goes further than 5.6 Å from the guest wasn't tried, and might open more directions at that barrier.", "migration barrier in all three dimensions (an upper bound), eV": {"r²SCAN": 8.41, "PBEsol": 8.75, "RPBE": 8.08, "optB86b-vdW": 8.39}, "agreement": "r²SCAN, PBEsol, RPBE and optB86b-vdW put the migration barrier from 5.84 to 6.27 eV, a spread of 7% of r²SCAN's value."}, "rates": {"about": "Each is log₁₀ of a rate in s⁻¹, as ν exp(−E/kT) with that functional's energy. ν is 5.7 THz, the frequency in a sine-shaped well of the limiting hop's r²SCAN height, length and mass. That leaves out the entropy and the number of equivalent hops, which can add two or more decades, and an error of 0.1 eV is 0.75 decades at 400 °C.", "one vacancy's passages over the highest saddle": {"100 °C": {"r²SCAN": -67.8, "PBEsol": -71.9, "RPBE": -66.1, "optB86b-vdW": -67.6}, "400 °C": {"r²SCAN": -31.9, "PBEsol": -34.2, "RPBE": -31.0, "optB86b-vdW": -31.8}, "800 °C": {"r²SCAN": -15.2, "PBEsol": -16.7, "RPBE": -14.7, "optB86b-vdW": -15.2}}}, "the lowest form, in r²SCAN": {"form": "The guest is on a site of Nb, 0.0 Å from its centre. Empty site: Nb (3.3 Å from the guest).", "guest's nearest atoms' distances, Å": {"B": [2.44, 2.44, 2.44, 2.44, 2.44, 2.44, 2.45, 2.45, 2.45, 2.45, 2.45, 2.45], "Nb": [3.1, 3.1, 3.1, 3.1, 3.11, 3.11]}, "guest's Bader charge, e": 1.43, "guest's Bader volume, Å³": 11.5, "guest's moment, μB": 0.0, "relaxation volume, Å³": -4.6, "atoms around the guest (x y z from it, Å)": "B 1.55 -0.90 1.66; B 1.55 0.90 1.66; B -1.55 -0.90 1.66; B -1.55 0.90 1.66; B 0.00 -1.79 1.66; B 0.00 1.79 1.66; B -1.52 -0.88 -1.71; B 1.52 0.88 -1.71; B -1.52 0.88 -1.71; B 1.52 -0.88 -1.71; B 0.00 -1.76 -1.71; B 0.00 1.76 -1.71; Nb -1.55 -2.69 0.00; Nb 1.55 -2.69 0.00; Nb 1.55 2.69 0.00; Nb -1.55 2.69 0.00; Nb -3.11 0.00 0.00; Nb 3.11 0.00 0.00; Nb 0.00 0.00 3.33"}, "the highest saddle, in r²SCAN": {"on a hop in which": "an atom of Nb moves 3.08 Å", "that atom's nearest atoms' distances, Å": {"B": [2.13, 2.14, 2.15, 2.15], "Nb": [2.74]}, "guest's nearest atoms' distances, Å": {"B": [2.42, 2.42, 2.43, 2.43, 2.44, 2.44, 2.45, 2.45, 2.46, 2.46, 2.46, 2.47], "Nb": [3.09, 3.09, 3.11, 3.12, 3.13]}, "guest's Bader charge, e": 1.46, "guest's Bader volume, Å³": 11.5, "guest's moment, μB": 0.01, "relaxation volume, Å³": 2.5, "atoms around the guest (x y z from it, Å)": "B 1.54 -0.90 1.63; B 1.54 -0.90 -1.63; B 0.03 -1.80 -1.63; B 0.03 -1.81 1.63; B 1.54 0.91 1.66; B 1.54 0.91 -1.66; B -1.55 -0.88 1.67; B -1.55 -0.88 -1.67; B -0.01 1.81 1.66; B -0.01 1.81 -1.66; B -1.56 0.92 1.67; B -1.56 0.92 -1.67; Nb -1.64 -2.62 0.00; Nb 3.09 0.03 0.00; Nb -1.56 2.69 0.00; Nb 1.54 2.71 0.00; Nb -3.12 0.05 0.00; Nb -0.01 0.03 3.34; Nb -0.01 0.03 -3.34"}, "path": {"about": "Energies here are r²SCAN's with the quicker settings, over form A, which is the lowest with the final ones. These hops can be repeated without end, and each round advances the guest by 1.55 Å along [1 1 0] on average.", "forms": {"A": {"energy, eV": 0.0, "form": "The guest is on a site of Nb, 0.0 Å from its centre. Empty site: Nb (3.3 Å from the guest)."}, "B": {"energy, eV": 0.0, "form": "The guest is on a site of Nb, 0.01 Å from its centre. Empty site: Nb (3.1 Å from the guest)."}, "C": {"energy, eV": 0.0, "form": "The guest is on a site of Nb, 0.0 Å from its centre. Empty site: Nb (5.4 Å from the guest)."}}, "hops": [{"from": "B", "to": "C", "in which": "an atom of Nb moves 3.08 Å", "top, eV": 5.94}, {"from": "C", "to": "B", "in which": "an atom of Nb moves 3.08 Å", "top, eV": 5.94}, {"from": "B", "to": "B", "in which": "the guest moves 3.07 Å", "top, eV": 5.94}]}, "notes_on_the_results": {"doubts": ["In r²SCAN this ideal crystal would gain by forming vacancies at any chemical potentials, so a real one probably differs from it, and nothing is given for an equilibrium."]}, "run_times": ["r²SCAN relaxation of the perfect supercell, in our DFT code (192 atoms): 84 s on 16 vCPUs (AMD EPYC).", "r²SCAN single points at the full cutoff, on the fine mesh with a search for lower electronic states, and on the coarse mesh, in our DFT code, 6 runs (191 to 192 atoms): 671 to 1,610 s each on 16 vCPUs (AMD EPYC, Intel Xeon).", "single points in PBEsol, RPBE, optB86b-vdW, in our DFT code, 3 runs (191 to 192 atoms): 158 to 3,843 s each on 8 vCPUs (AMD EPYC).", "relaxations of a reference crystal or molecule in each functional, in our DFT code, 6 runs (1 to 36 atoms): 5 to 49 s each on 8 vCPUs (AMD EPYC).", "a search for forms and paths with the learned potential PET-OMat-S 1.0, which only proposes structures (191 atoms): 1,798 s on 8 vCPUs (AMD EPYC).", "a stretch of the search for the lowest path, which is many r²SCAN relaxations and elastic bands, in our DFT code, 4 runs (191 atoms): 1,383 to 4,139 s each on 16 vCPUs (AMD EPYC, Intel Xeon).", "a search for single sites' forms with the learned potential PET-OMat-S 1.0, which only proposes structures (191 atoms): 722 s on 4 vCPUs (AMD EPYC).", "r²SCAN relaxations of one site, in our DFT code (191 atoms): 99 s on 8 vCPUs (AMD EPYC)."]}